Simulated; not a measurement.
{"formula": "Hf2WCr3", "space_group": "R-3m", "property": "magnetic ground state among collinear orders", "method": {"name": "r²SCAN", "program": "dft", "known_error": "On metals of V to Ni other than oxides and halides in our tests, it told rightly whether a magnet has a net moment or is an antiferromagnet in 82 of 96, made strong magnets' net moments 14% too large on average, and gave moments to 13 of 22 that have no magnetic order. Its competing phases and elements may have used any of our builds. Put on one zero, their energies agreed within 0.13 meV per atom in nine of ten, but about one magnetic run in fifty ended in another state."}, "notes": ["The moments are spins alone, and a site's is that within a sphere whose radius is about 0.4 of its atom's shortest bond.", "The values with spin–orbit coupling rest on a further run, with no atom moved and the spins started along c. All the others leave it out.", "The polarisation is averaged over about 0.1 eV.", "Moments that are too large can reverse the polarisation's sign, as they do in iron.", "r²SCAN puts the magnetic metals Cr, Fe and Co too low in energy beside many of their compounds, so one that has been made can seem unstable, most of all where that element is among its competing phases.", "In our tests r²SCAN made most magnetic metals' net moments too large, a few by over half. A weak moment can be several times too large, and even a large one may not be real."], "caution": "Some of these results are doubtful; see the notes after them.", "values": {"magnetic_order": "ferrimagnetic", "kind_of_order_is_decided_in_this_method": true, "net_moment_μB_per_formula_unit": 0.03, "magnetisation_T": 0.003, "site_moments_μB": {"Cr": [0.71, -1.33]}, "spin_polarisation_at_fermi_level_percent": 0, "with_spin_orbit": {"sizes_of_spin_moments_μB": {"Cr": {"from": 0.78, "to": 1.37}}, "net_spin_moment_μB_per_formula_unit": 0.1}, "without_it_on_the_same_k_points": {"sizes_of_spin_moments_μB": {"Cr": {"from": 0.79, "to": 1.39}}, "net_spin_moment_μB_per_formula_unit": 0.11}, "list_of_orders": [{"order": "the ground state's order (spins opposed in 2/3 of the Cr–Cr pairs at 2.53 Å and 2/3 at 4.45 Å)", "energy_meV_per_magnetic_atom": -5.0}, {"order": "no moments", "energy_meV_per_magnetic_atom": 0}, {"order": "spins opposed in 2/3 of the Cr–Cr pairs at 2.53 Å and 1/3 at 4.45 Å (0.2 μB on Cr)", "energy_meV_per_magnetic_atom": 0.0}]}, "structure": {"cell": {"a": 5.092, "c": 12.601}, "sites": [["Hf", "6c", 0, 0, 0.3758], ["W", "3a", 0, 0, 0], ["Cr", "9d", 0.5, 0, 0.5]], "relaxed_in": "r²SCAN", "starting_structure": "a calculated one from the Alexandria database"}, "ground_state": {"method": "r²SCAN", "program": "dft", "energy_above_hull_meV_per_atom": 85}, "notes_on_the_results": {"notes": ["By their coarse meshes of k-points, the list's energies can be several meV off.", "Spins are opposed in 2/3 of the Cr–Cr pairs at 2.55 Å.", "This is the lowest state found from 15 collinear starts. The list's distances and energies, per Cr, are from rougher runs with fewer k-points, on the structure relaxed from parallel spins. With the two compared states relaxed and with the full k-points, this state lies 4.9 meV per Cr below the state without moments.", "In its magnetic order, a distortion strains the crystal by up to 0.3%, which is averaged out in the structure that is given."]}}